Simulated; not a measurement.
{"formula": "BaSr2MnSe4", "space_group": "Cmcm", "property": "magnetic ground state among collinear orders", "method": {"name": "r²SCAN+rVV10", "program": "dft", "known_error": "On insulators without a U in our tests, it told rightly whether a magnet has a net moment or is an antiferromagnet in 124 of 135, missed measured ordered moments by 0.4 μB on average, and gave an order to 9 of 22 that really have none. Its competing phases and elements may have used one too. Put on one zero, their energies agreed within 0.13 meV per atom in nine of ten, but about one magnetic run in fifty ended in another state."}, "notes": ["The moments are spins alone, and a site's is that within a sphere whose radius is about 0.4 of its atom's shortest bond.", "A label such as Se3 counts that element's sites, in the structure's order.", "Without a U, the gap in r²SCAN+rVV10 of a compound with moments on an open d shell can be several times too narrow."], "caution": "Some of these results are doubtful; see the notes after them.", "values": {"magnetic_order": "antiferromagnetic", "kind_of_order_is_decided_in_this_method": true, "net_moment_μB_per_formula_unit": 0.0, "site_moments_μB": {"Mn": [4.18, -4.18], "Se3": [0.03, -0.03]}, "list_of_orders": [{"order": "the ground state's order (spins opposed in all of the Mn–Mn pairs at 4.37 Å, half at 7.61 Å and half at 8.30 Å)", "energy_meV_per_magnetic_atom": -37}, {"order": "spins opposed in none of the Mn–Mn pairs at 4.37 Å, all at 7.61 Å and all at 8.30 Å", "energy_meV_per_magnetic_atom": -5.5}, {"order": "spins opposed in none of the Mn–Mn pairs at 4.37 Å, all at 7.61 Å and half at 8.30 Å", "energy_meV_per_magnetic_atom": -4.3}, {"order": "spins opposed in none of the Mn–Mn pairs at 4.37 Å, none at 7.61 Å and all at 8.30 Å", "energy_meV_per_magnetic_atom": -4.2}, {"order": "parallel spins", "energy_meV_per_magnetic_atom": 0}]}, "structure": {"cell": {"a": 4.357, "b": 14.578, "c": 15.095}, "sites": [["Ba", "4c", 0, 0.1129, 0.25], ["Sr", "8f", 0, 0.3686, 0.0522], ["Mn", "4c", 0, 0.8424, 0.25], ["Se", "4a", 0, 0, 0], ["Se", "4c", 0, 0.4371, 0.25], ["Se", "8f", 0, 0.2688, 0.6249]], "relaxed_in": "r²SCAN+rVV10", "starting_structure": "a calculated one from the Alexandria database"}, "ground_state": {"method": "r²SCAN+rVV10", "program": "dft", "energy_above_hull_meV_per_atom": 39}, "notes_on_the_results": {"notes": ["By their coarse meshes of k-points, the list's energies can be several meV off.", "Spins are opposed in all of the Mn–Mn pairs at 4.36 Å. The spins form (110) layers 1.3 to 2.9 Å apart, two up and two down.", "This is the lowest state found from seven collinear starts. The list's distances and energies, per Mn, are from rougher runs with fewer k-points, on the structure relaxed from parallel spins. With the two compared states relaxed and with the full k-points, this state lies 38 meV per Mn below parallel spins. The list leaves out further states, from −3.2 up."]}}